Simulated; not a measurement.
{"step": "the O vacancy + H₂ → 2 H on its cations", "site": "a vacancy of O", "place": "1.7 Å into the amorphous InGa₃Zn₂O₈ from interface 2, amorphous InGa₃Zn₂O₈ over amorphous Al₂O₃", "stack": "amorphous Al₂O₃ on amorphous InGa₃Zn₂O₈", "series": ["the reactions of one O vacancy (at O109, a vacancy of O) in a stack of amorphous Al₂O₃ on amorphous InGa₃Zn₂O₈, by the reagent", "the step the O vacancy + H₂ → 2 H on its cations, at the O vacancy of amorphous InGa₃Zn₂O₈ in a stack of amorphous Al₂O₃ on amorphous InGa₃Zn₂O₈, by its depth at interface 2, amorphous InGa₃Zn₂O₈ over amorphous Al₂O₃", "the O vacancy + H₂ → 2 H on its cations, at the vacancy that O109 leaves in a stack of amorphous Al₂O₃ on amorphous InGa₃Zn₂O₈, and in stacks made from the same glass, by the channel's share of In among In and Ga"], "model": "The clean cell has 270 atoms and is 11.0 × 11.0 Å in the plane. It repeats 14 Å of amorphous InGa₃Zn₂O₈ and 11 Å of amorphous Al₂O₃, with no vacuum. The periodic stack has 14 Å of amorphous InGa₃Zn₂O₈ and 11 Å of amorphous Al₂O₃, with two abrupt interfaces and no hydrogen. Both glasses were melted and quenched together, with walls to keep their cations from mixing, on the learned potential NEP89, and then annealed on the learned potential PET-MAD, while a restraint kept the layers from polarising along the normal. This one was chosen from 8 that r²SCAN relaxed, by their energies, gaps, built-in fields and odd coordinations. It was quenched as InGaZnO₄, and Ga then replaced half of the In, evenly in depth and on the sites with fewer neighbours. r²SCAN aged it by keeping whichever of 1022 local disturbances lowered it, and relaxed its atoms and its period at a fixed area. The glass rearranged on that replacement, with atoms moving by up to 2.2 Å, so a site may have other neighbours than in the InGaZnO₄ stack. It is one model of many possible local structures.", "method": "Plane-wave PAW DFT in our DFT code, with waves that fade out about a cutoff of 510 eV and end at 561, the one k-point (¼, ¼, ¼) and 0.01 eV of Gaussian smearing. A model of springs sketched routes for this step, with its possible partners and the sides from which they meet. PET-MAD and another learned potential followed those, and proposed 4 routes. The meta-GGA r²SCAN took a single point at each one's top, and relaxed the ends of the lowest 2, with all atoms free in a fixed lattice. It ran a climbing-image nudged elastic band of five inner images on 2 of them, and the one with about the lowest top is given, with a preference for the named bonds and for low ends. The screened hybrid HSE06 then relaxed that route's ends and band again. The values in the double range-separated hybrid HISS are single points on HSE06's structures. The values in r²SCAN+rVV10 and the GGA RPBE are single points on r²SCAN's structures. The periodic images of each stage's fitted dipole are removed by this study's own model of layered dielectrics. Every functional's start, top and end were solved with a search for lower electronic states. This is one step at one site of one model, and another mechanism can be lower. The energies have no vibrations, tunnelling or temperature.", "known_errors": "Against 10 measured activation energies of H₂'s reaction with dangling bonds and of the H's loss, with zero-point terms, HSE06 was 0.35 eV off on average (16% of their size). That missed our marks, but beat predicting no change between like cases. The others' mean misses were: HISS 0.36 eV (17%), r²SCAN 0.39 eV (18%). At the Si and Ge of a channel, its barriers counted from H₂ in the gas were on average 0.33 eV too low (21%), and its energies to free an H atom 0.48 eV too high (18%). Some of the measured barriers count from H₂ dissolved in the oxide, which could move that first error by 0.1 eV (6%) either way. Those are all in Si, SiGe, SiC or SiO₂, and no other material's, passivant's or step's energy was checked. In 162 cases drawn at random, a wider search from another seed found a top over 0.1 eV lower in r²SCAN for 11, by up to 1.05 eV (65% of its barrier). In 124 cases, VASP's r²SCAN barrier on the same structures differed by 0.01 eV on average (0.9%). A site alone was relaxed once from the clean stack's structure, with no search for lower forms. ", "notes": ["In HSE06 the program warned that an end may lie above its minimum, which would make the barrier from it too low.", "In r²SCAN the path passes a well of at least 0.93 eV, so it is more than one step, and only one of its tops was climbed.", "The two paths differ in whether Ga32–O135, Zn49–Zn55, Zn49–O80, Ga35–H271 and Zn55–H271 change, so some of the functionals' spread may come from that."], "conventions": "The reaction energy is the end's less the start's. Each is this route's own local minimum, with the reactants or the products side by side, and their lowest form can lie well under it. Atoms keep their numbers in the clean stack, but for added ones and the site's own H, which follow those, and z runs across the layers. Each near atom is given in one periodic image, so a bond may cross the cell's edge. An IAO charge is an atom's charge in our DFT code's intrinsic atomic orbitals.", "bonds_in_HSE06": {"broken": ["Ga32–O135", "Ga35–Zn49", "Ga35–O91", "Zn49–Zn55", "Zn49–O80", "O82–Al149", "H271–H272"], "formed": ["Ga34–O135", "Ga35–H271", "Ga35–H272", "Zn49–O88", "Zn49–H271", "Zn55–H272", "O82–Al176"]}, "barrier_eV": {"HSE06": 1.19, "HISS": 1.22, "r²SCAN": 1.07, "r²SCAN+rVV10": 1.08, "RPBE": 1.21}, "reverse_barrier_eV": {"HSE06": 1.3, "HISS": 1.45, "r²SCAN": 1.19, "r²SCAN+rVV10": 1.2, "RPBE": 1.14}, "reaction_energy_eV": {"HSE06": -0.11, "HISS": -0.23, "r²SCAN": -0.12, "r²SCAN+rVV10": -0.12, "RPBE": 0.07}, "eV over the neutral site alone and H₂ in the gas": {"start": {"HSE06": 0.59, "HISS": 0.52, "r²SCAN": 0.5, "r²SCAN+rVV10": 0.37, "RPBE": 0.92}, "end": {"HSE06": 0.48, "HISS": 0.29, "r²SCAN": 0.37, "r²SCAN+rVV10": 0.26, "RPBE": 0.99}}, "agreement_of_the_functionals": {"spread_of_the_barrier": "0.15 eV, or 13% of HSE06's barrier", "all_give_the_reaction_energy_one_sign": false}, "paths": {"HSE06": {"distance_along_it_angstrom": [0.0, 1.39, 3.18, 4.83, 6.24, 7.56, 9.02], "uncorrected_energy_eV": [0.0, 0.13, 0.41, 1.19, -0.08, -0.12, -0.11], "lengths_angstrom": {"Ga32–O135": [2.28, 2.66, 2.56, 2.44, 2.34, 2.83, 2.69], "Ga34–O135": [2.61, 2.57, 2.73, 2.76, 2.74, 2.47, 2.22], "Ga35–Zn49": [2.52, 2.51, 2.44, 2.5, 2.9, 2.87, 2.87], "Ga35–O91": [2.08, 2.08, 2.05, 1.98, 2.57, 3.05, 3.0], "Ga35–H271": [2.69, 2.68, 2.41, 1.84, 1.79, 1.92, 1.93], "Ga35–H272": [2.72, 2.74, 3.07, 2.47, 1.65, 1.59, 1.59], "Zn49–Zn55": [2.82, 2.68, 3.13, 3.52, 3.65, 3.27, 3.19], "Zn49–O80": [2.18, 2.66, 2.33, 2.11, 2.0, 2.43, 2.64], "Zn49–O88": [2.6, 2.19, 2.51, 2.73, 2.79, 2.2, 2.07], "Zn49–H271": [3.72, 3.85, 2.78, 1.87, 1.54, 1.55, 1.54], "Zn55–H272": [2.62, 2.59, 2.2, 1.63, 1.71, 1.74], "O82–Al149": [2.21, 2.16, 2.12, 2.3, 2.58], "O82–Al176": [2.47, 2.5, 2.51, 2.52, 2.52, 2.37], "H271–H272": [0.75, 0.74, 0.75, 1.09, 2.08, 2.2, 2.16]}}, "r²SCAN": {"distance_along_it_angstrom": [0.0, 2.14, 3.39, 5.48, 8.12, 9.92, 11.71], "uncorrected_energy_eV": [0.0, 0.45, 1.05, 0.12, 1.07, -0.13, -0.12], "lengths_angstrom": {"Ga34–O135": [2.56, 2.52, 2.7, 2.61, 2.74, 2.62, 2.17], "Ga35–Zn49": [2.49, 2.46, 2.79, 2.47, 2.49, 2.89, 3.0], "Ga35–O91": [2.1, 2.04, 1.92, 2.09, 1.99, 3.0, 3.18], "Ga35–H271": [2.68, 2.64, 2.68, 2.62, 1.84, 1.88, 2.19], "Ga35–H272": [2.7, 2.72, 2.72, 2.85, 2.5, 1.6], "Zn49–O88": [2.56, 2.26, 2.67, 2.3, 2.74, 2.67, 2.18], "Zn49–H271": [3.7, 3.0, 2.89, 3.6, 1.84, 1.54, 1.55], "Zn55–H271": [2.93, 2.16, 2.1, 2.75, 2.11, 2.15, 1.91], "Zn55–H272": [2.61, 2.16, 2.09, 2.45, 1.61, 1.73, 1.9], "O82–Al149": [2.15, 2.11, 2.14, 2.09, 2.1, 2.55], "O82–Al176": [2.53, 2.53, 2.5, 2.57, 2.54, 2.52, 2.17], "H271–H272": [0.74, 0.75, 0.76, 0.74, 1.11, 2.15]}}}, "hydrogen's_vibrations_in_r²SCAN": {"moving_atoms_with_all_others_held": ["H271", "H272"], "harmonic_modes_per_cm": {"start": [351, 505, 562, 609, 667, 4317], "top": ["738i", 470, 936, 1026, 1220, 1587], "end": [518, 735, 813, 987, 1874, 1935], "H₂ in the gas": [4437]}, "zero_point_energy_to_add_eV": {"barrier": {"H": -0.11, "D": -0.078}, "top_over_H₂_in_the_gas": {"H": 0.05, "D": 0.04}, "reverse_barrier": {"H": -0.1, "D": -0.071}, "reaction_energy": {"H": -0.009, "D": -0.007}}}, "rates": {"about": "Estimates as (kT/h) exp(−barrier/kT), with any zero-point term above, and with no entropy or tunnelling. They are for atoms that already lie as at that end, so the supply of a reactant isn't in them. A barrier under 0.15 eV has none, nor has a path with no top between its ends, or an end that is held or that lies over a dip. The isotope ratio is from the harmonic partition functions of the modes above. An error of 0.1 eV is a factor of 18 at 125 °C, and of 6 at 400 °C.", "forward at 125 °C": {"log10_per_second": {"HSE06": -0.8, "HISS": -1.1, "r²SCAN": 0.8, "r²SCAN+rVV10": 0.6, "RPBE": -1.0}, "spread_in_decades": 1.9, "rate_over_that_with_D_for_every_moving_H": 3.7}, "forward at 400 °C": {"log10_per_second": {"HSE06": 5.1, "HISS": 4.8, "r²SCAN": 6.0, "r²SCAN+rVV10": 5.9, "RPBE": 4.9}, "spread_in_decades": 1.2, "rate_over_that_with_D_for_every_moving_H": 2.6}, "reverse at 125 °C": {"log10_per_second": {"HSE06": -2.3, "HISS": -4.2, "r²SCAN": -0.9, "r²SCAN+rVV10": -1.0, "RPBE": -0.2}, "spread_in_decades": 4.0, "rate_over_that_with_D_for_every_moving_H": 2.5}, "reverse at 400 °C": {"log10_per_second": {"HSE06": 4.2, "HISS": 3.0, "r²SCAN": 5.0, "r²SCAN+rVV10": 4.9, "RPBE": 5.4}, "spread_in_decades": 2.4, "rate_over_that_with_D_for_every_moving_H": 1.8}}, "electrons_in_HSE06": {"gap of amorphous InGa₃Zn₂O₈, eV": 2.86, "start": {"iao_charges": {"H271": 0.0, "H272": 0.04, "Ga35": 0.37, "Zn49": 1.34, "Zn55": 1.42}, "localised orbitals over the valence edge of amorphous InGa₃Zn₂O₈": [{"eV": 0.94, "spin": "both", "filling": 1.0, "largest_shares": {"Zn49": 0.18, "Ga35": 0.18, "O126": 0.15, "Zn55": 0.12}}]}, "top": {"iao_charges": {"H271": -0.09, "H272": -0.32, "Ga35": 0.65, "Zn49": 1.35, "Zn55": 1.49}, "localised orbitals over the valence edge of amorphous InGa₃Zn₂O₈": [{"eV": 2.21, "spin": "both", "filling": 1.0, "largest_shares": {"H272": 0.22, "Zn49": 0.15, "H271": 0.13, "Ga35": 0.09}}]}, "end": {"iao_charges": {"H271": -0.39, "H272": -0.23, "Ga35": 0.75, "Zn49": 1.48, "Zn55": 1.53}, "localised orbitals over the valence edge of amorphous InGa₃Zn₂O₈": [{"eV": 0.34, "spin": "both", "filling": 1.0, "largest_shares": {"H271": 0.21, "H272": 0.17, "O65": 0.13, "Zn49": 0.07}}]}}, "ends_in_HSE06": {"start": [{"atom": "H271", "bonds_angstrom": {"H272": 0.746}}, {"atom": "H272", "bonds_angstrom": {"H271": 0.746}}, {"atom": "Ga35", "bonds_angstrom": {"O231": 1.864, "O126": 1.917, "O91": 2.08, "O256": 2.239, "Zn49": 2.521}}, {"atom": "Zn49", "bonds_angstrom": {"O94": 2.02, "O63": 2.097, "O80": 2.185, "Ga35": 2.521, "Zn55": 2.823}}, {"atom": "Zn55", "bonds_angstrom": {"O120": 1.948, "O136": 1.991, "O116": 1.993, "Zn49": 2.823}, "bond_angles_degrees": [78.8, 97.0, 99.0, 100.2, 112.3, 147.5]}], "end": [{"atom": "H271", "bonds_angstrom": {"Zn49": 1.539, "Ga35": 1.928}, "bond_angles_degrees": [111.3]}, {"atom": "H272", "bonds_angstrom": {"Ga35": 1.591, "Zn55": 1.776}, "bond_angles_degrees": [120.5]}, {"atom": "Ga35", "bonds_angstrom": {"H272": 1.591, "O231": 1.866, "O126": 1.884, "H271": 1.928, "O256": 1.994}}, {"atom": "Zn49", "bonds_angstrom": {"H271": 1.539, "O63": 1.964, "O94": 2.027, "O88": 2.071}, "bond_angles_degrees": [76.4, 87.1, 102.5, 116.9, 124.7, 134.8]}, {"atom": "Zn55", "bonds_angstrom": {"H272": 1.776, "O136": 1.936, "O120": 1.937, "O116": 1.964}, "bond_angles_degrees": [85.4, 101.0, 103.7, 108.9, 122.5, 137.4]}]}, "near_atoms_in_HSE06_angstrom": {"start": {"H272": [1.36, -0.44, 0.13], "H271": [1.12, -1.14, 0.1], "Zn55": [-0.61, 1.22, -0.37], "Ga35": [-0.45, -0.38, 2.16], "O136": [0.97, 1.47, -1.55], "O65": [2.25, 1.12, 1.05], "O256": [-0.23, -2.5, 1.48], "O120": [-1.96, 1.18, -1.79], "Zn49": [-2.51, -0.57, 0.72], "O208": [1.39, -1.21, -2.43], "O209": [-1.13, -2.3, -1.88], "O116": [-1.16, 2.91, 0.53], "Ga32": [-0.73, -3.12, -0.23], "O231": [1.17, -0.57, 3.07], "O126": [-1.27, 1.1, 3.06], "Zn46": [3.54, 1.0, -0.41], "O135": [1.52, -3.2, -0.51], "Al181": [2.57, -2.14], "Ga19": [1.94, 2.83, 1.48], "O80": [-2.6, -2.63, 0.0], "In22": [3.12, -0.3, 2.33], "O94": [-3.79, -0.44, -0.84], "Al148": [-2.99, -1.94, -1.72], "Ga34": [-2.99, 2.1], "O114": [3.78, -0.98, -0.95], "Al173": [-1.54, 1.47, -3.45], "Al155": [-3.68, 1.41, -1.28], "Al143": [1.61, 3.19, -1.72], "O88": [-3.81, 1.68, 0.56], "O91": [-1.24, -1.39, 3.79], "O63": [-3.74, -0.47, 2.41], "Zn52": [-2.57, 0.04, 3.96], "Ga15": [-4.83, 1.05, 1.97], "Ga28": [5.49, -1.26, -0.22], "Al176": [-2.84, 4.99, -8.17], "O82": [-3.26, 4.95, -10.6], "Al149": [-3.98, 4.72, 12.67]}, "top, those over 0.1 Å from the start": {"H272": [0.0, 0.0, 0.0], "H271": [-0.92, -0.25, 0.54], "Zn55": [-0.41, -0.6], "Ga35": [-0.6, -0.73, 2.29], "O136": [1.18, 1.59, -1.71], "O256": [-0.13, -2.44, 1.45], "Zn49": [-2.67, -0.8, 0.87], "O231": [1.1, -0.64, 3.1], "O126": [-1.28, 1.0, 2.95], "Zn46": [3.42, 0.99, -0.47], "O135": [1.62, -3.25, -0.52], "O80": [-2.66, -2.73, 0.0], "Ga34": [1.43, -3.0, 2.22], "Al143": [1.73, 3.33, -1.81], "O91": [-1.28, -1.45, 4.0], "O63": [-3.9, -0.5, 2.5]}, "end, those over 0.1 Å from the start": {"H272": [0.47, 0.43, 0.55], "H271": [-1.43, -0.57, 0.34], "Zn55": [-0.53, 1.44, -0.52], "Ga35": [-0.17, -0.33], "O136": [1.04, -1.63], "O65": [2.42, 1.16, 1.11], "O256": [-0.26, -2.29], "Zn49": [-2.87, -0.28, 0.8], "O208": [1.3, -1.19, -2.28], "O209": [-1.21, -2.26, -1.81], "Ga32": [-0.96, -3.05, -0.14], "O126": [-1.36, 0.86, 2.63], "O135": [1.72, -3.15, -0.24], "O80": [-2.78, -2.79, -0.04], "O94": [-3.93, -0.48, -0.91], "Al148": [-3.08, -1.97, -1.7], "Ga34": [1.44, -3.0, 1.95], "Al143": [1.64, 3.29], "O88": [-3.83, 1.54, 0.61], "O91": [-1.41, -1.55, 4.24], "O63": [-3.85, -0.51, 2.49], "Zn52": [-2.5, -0.05, 3.89], "Ga15": [-4.96, 1.02, 2.09], "Al176": [-2.87, 5.01, -8.27], "O82": [-3.23, 4.94, -10.37], "Al149": [-4.05, 4.72, 12.54]}}, "other_routes_in_r²SCAN": ["Its top lies 0.00 eV over the given one's."], "run_times": ["r²SCAN relaxation in our DFT code (270 atoms): 85 s on 16 vCPUs (AMD EPYC).", "r²SCAN single point with a search for lower states in our DFT code, 5 runs (269 to 271 atoms): 120 to 305 s each on 16 vCPUs (AMD EPYC, Intel Xeon).", "sketches of the reaction's routes from a model of springs: 6 s on 2 vCPUs (AMD EPYC).", "searches for saddles and their ends with a learned potential, and not DFT (271 atoms): 73 s on one shared H100.", "r²SCAN single point in our DFT code, 4 runs (271 atoms): 44 to 108 s each on 16 vCPUs (AMD EPYC, Intel Xeon).", "r²SCAN relaxation of a reaction's end in our DFT code, 7 runs (269 to 271 atoms): 128 to 194 s each on 16 vCPUs (AMD EPYC, Intel Xeon).", "search of the reaction's routes with the learned potential PET-MAD (271 atoms): 968 s on 16 vCPUs (Intel Xeon).", "r²SCAN elastic band in our DFT code, 2 runs (271 atoms): 2,761 to 4,102 s each on 16 vCPUs (AMD EPYC, Intel Xeon).", "HSE06 relaxation in our DFT code (270 atoms): 25 s on one H200.", "HSE06 single point with a search for lower states in our DFT code (270 atoms): 588 s on 32 vCPUs (AMD EPYC).", "HSE06 relaxation of a reaction's end in our DFT code, 3 runs (269 to 271 atoms): 15 to 20 s each on one H200.", "HSE06 elastic band in our DFT code (271 atoms): 127 s on one H200.", "HSE06 single point with a search for lower states in our DFT code, 4 runs (269 to 271 atoms): 33 to 35 s each on one H200.", "HISS single point with a search for lower states in our DFT code, 4 runs (269 to 271 atoms): 47 to 60 s each on one H200.", "HISS single point with a search for lower states in our DFT code (270 atoms): 559 s on 32 vCPUs (AMD EPYC).", "RPBE single point with a search for lower states in our DFT code, 5 runs (269 to 271 atoms): 83 to 113 s each on 16 vCPUs (AMD EPYC).", "r²SCAN+rVV10 single point with a search for lower states in our DFT code, 5 runs (269 to 271 atoms): 118 to 205 s each on 16 vCPUs (AMD EPYC, Intel Xeon).", "r²SCAN displacements of hydrogen in our DFT code, 3 runs (271 atoms): 269 to 560 s each on 16 vCPUs (AMD EPYC, Intel Xeon)."]}